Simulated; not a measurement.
{"formula": "SrCa2Ag", "space_group": "Cmcm", "property": "magnetic moments under pressure", "method": {"name": "r²SCAN, from cells of slightly less and more volume with the shape and atoms relaxed, at 0 K", "program": "dft", "known_error": "In our tests of r²SCAN on three strongly magnetic metals, the net moment's fall with pressure was within 12% of the measured one in two of them, but three times too small in YFe₂, and in 29 crystals whose d ln m/d ln V was 1 or more, another meta-GGA found no magnetic order in half, and typically differed by a factor of two in the rest."}, "caution": "The crystal's structure or ground state is in some doubt; see the notes after the results.", "structure": {"cell": {"a": 4.431, "b": 13.34, "c": 10.012}, "sites": [["Sr", "4c", 0, 0.068, 0.25], ["Ca", "8f", 0, 0.3514, 0.0629], ["Ag", "4c", 0, 0.7563, 0.25]], "relaxed_in": "r²SCAN", "starting_structure": "a calculated one from the Alexandria database"}, "values": {"log_moment_slope_with_log_volume": -0.34, "hydrostatic_bulk_modulus_GPa": 20.7}, "ground_state": {"method": "r²SCAN", "program": "dft", "energy_above_hull_meV_per_atom": 14, "magnetic_order": "ferromagnetic", "kind_of_order_is_decided_in_this_method": false}, "notes_on_the_results": {"notes": ["With 2% less and more volume (steps of 0.02 in ln V), and the shape and atoms relaxed, in the same magnetic order, the pressure changes by +0.43 and −0.40 GPa, which is a bulk modulus of 20.7 GPa. Each 1% of volume changes a by 0.03%, b by 0.49% and c by 0.48%.", "The integral of the spin density's size, which is 0.19 μB per atom, changes by +0.50% when squeezed and by −0.85% when stretched, so d ln m/d ln V is −0.34. The net moment changes by +0.005 and −0.009 μB per formula unit.", "The remaining notes are on the crystal's structure and ground state.", "The magnetic order is undecided, since the lowest states are too close to rank with confidence. DFT often gives a metal weak moments that the real one lacks, so this one's may not be real."]}, "run_times": {"this_property": ["r²SCAN relaxation in a fixed cell, 8 runs (8 atoms, 288 k-points, spin-polarised): from 38 s (1 step) to 76 s (3 steps) on 16 vCPUs (AMD EPYC), summing to 7.1 min."]}}